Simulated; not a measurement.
{"material": "rock-salt MgO with 4 Sr for Mg in 16 formula units, with its cations in a quasi-random order, stress-free", "wanted": "its permittivity, soft modes and gap, as a capacitor's dielectric", "series": ["rock-salt MgO with 4 M for Mg in 16 formula units, with its cations in a quasi-random order, stress-free: M changes", "rock-salt MgO with n times 1 Sr for Mg, with its cations in a quasi-random order, stress-free: the share changes", "rock-salt MO with 4 Sr for M in 16 formula units, with its cations in a quasi-random order, stress-free: M changes"], "method": "Plane-wave PAW DFT in VASP 6.6.1 (a patched build, r10), at 0 K and without spin, in a neutral periodic cell, Mg₁₂Sr₄O₁₆. It has a cutoff of 600 eV, mostly the GW potentials, a correction for Pulay stress, and 16 k-points, moved a quarter of a step off Γ. Its cations' order is the one in that cell whose pair correlations are nearest to a random alloy's. The learned potential PET-MAD searched for distortions from 34 shaken starts, and PBEsol relaxed its lowest 2 minima and went on from the lowest. Each functional relaxed the atoms and the lattice itself, and went on downhill wherever a vibration at Γ was unstable, alone or with a strain, whose stiffness was taken from the learned potential. So only distortions with this cell's period were tried. Force constants are by central differences: along all 93 directions in PBEsol, and along the soft and polar ones (23 in r²SCAN+rVV10 and 13 in the LDA) in the others, with PBEsol's between the rest. Optical permittivities and Born charges are by perturbation theory, which VASP doesn't have for meta-GGAs. So each permittivity that is labelled r²SCAN+rVV10 has that functional's structure and forces, but PBEsol's optical part and Born charges on that structure. For fields of 1 MV/cm, the atoms are relaxed at fixed strain under the field's forces on their zero-field Born charges, with the symmetry that the field leaves. Gaps are on a finer mesh through Γ. A hybrid's is for the r²SCAN+rVV10 structure, as PBEsol's gap there plus the hybrid's change from it on a coarse mesh. The dielectric-dependent hybrid is PBE0 with its share of exact exchange set to 1 over PBEsol's mean optical permittivity there.", "definitions": "Permittivities are relative and at fixed strain, for one domain with classical ions at 0 K, and have no part from moving walls, hopping defects or carriers. a, b and c are the conventional axes of the ideal rock-salt structure, as this cell deforms them. Where it shears them, values along a, b and c are along the three perpendicular directions that lie nearest to them. A mean is a third of the trace. A numerical range is for every force constant being 0.1 eV/Å² stiffer or softer, and a permittivity is given as over a value where a direction that carries a dipole is too flat to resolve. The permittivity between two fields is the change in electric displacement over the change in field, each applied to the relaxed cell. An axis's soft mode is the lowest transverse vibration that gives at least a tenth of the ions' permittivity along it, or else the one that gives most. Where several give about a tenth, a slight change in the forces can change which that is. A negative frequency is an imaginary one. A polar distortion is one that allows a polarisation which the ions on their ideal sites wouldn't, and may be only a dopant's off-centring. Shifts are from the nearest ideal sites, less the anions' mean shift. Their polarisation has no part from the electrons, and includes that of the atoms that move around a dopant or vacancy, which isn't ferroelectricity. Space groups hold within 0.012 Å, and coordinations are Hoppe's effective ones. A cell's framework is the bonds of the cations on Mg's sites, up to 1.3 times each one's mean length. The cell counts as its phase while it keeps most of the ideal framework's bonds, gains few others, and keeps roughly its shape, so it may be tilted, distorted, or rebuilt around a dopant.", "known_errors": ["Against measurements, where the first method is judged by marks that were set beforehand. In these checks alone, a cell with any polar distortion counts as having a 1/ε of 0, since none of the measured crystals is ferroelectric.", "1/ε of rock-salt oxides at room temperature, in r²SCAN+rVV10, PBEsol and the LDA: 4 values are off by a mean 20%, 32% and 29%, or with signs −18%, −32% and −27% (mark 20%). That passes.", "1/ε between undoped oxides or their axes, in r²SCAN+rVV10, PBEsol and the LDA: 20 changes are off by 23%, 24% and 26% of their mean size (mark 50%); the sign is right in 20, 20 and 20 of 20 (mark 80%). That passes. Scored again afterwards, with each polar cell's own permittivity: 20 changes are off by 24%, 26% and 26% of their mean size; the sign is right in 20, 19 and 20 of 20.", "1/ε with doping or alloying, in rutile, perovskites and MgO, where Al in rutile has only a sign, in r²SCAN+rVV10, PBEsol and the LDA: 7 changes are off by 132%, 122% and 136% of their mean size (mark 50%); the sign is right in 8, 5 and 7 of 10 (mark 80%). That misses. Scored again afterwards, with each polar cell's own permittivity: 7 changes are off by 62%, 72% and 63% of their mean size; the sign is right in 8, 6 and 7 of 10.", "The permittivity in a field has no check against measurements for such oxides.", "Undoped oxides' soft modes at room temperature, in r²SCAN+rVV10, PBEsol and the LDA: 11 values are off by a mean 17%, 27% and 15%, or with signs −14%, −27% and −9% (mark 15%). That misses.", "Undoped oxides' lattice constants at room temperature, in r²SCAN+rVV10, PBEsol and the LDA: 12 values are off by a mean 0.2%, 0.3% and 1.2%, or with signs −0.2%, −0.3% and −1.2% (mark 0.5%). That passes.", "Undoped oxides' optical permittivity, which for the first method is PBEsol's on its structure, in r²SCAN+rVV10, PBEsol and the LDA: 7 values are off by a mean 15%, 16% and 15%, or with signs 15%, 16% and 15% (mark 10%). That misses.", "Undoped oxides' gaps, mostly optical ones, in HSE06, the dielectric-dependent hybrid, r²SCAN+rVV10, PBEsol and the LDA: 18 values are off by a mean 8%, 6%, 29%, 42% and 40%, or with signs −2.6%, 3.0%, −29%, −42% and −40% (mark 10%); 11 changes are off by 38%, 20%, 38%, 48% and 43% of their mean size (mark 50%); the sign is right in 10, 11, 10, 9 and 10 of 11 (mark 80%). That passes.", "Measured films of about Mg₁₃Be₃O₁₆ have a permittivity of 18 (Lee and others), nearly twice MgO's, which this method misses: r²SCAN+rVV10 gives about 9.6, against MgO's 9.5.", "A finer k-mesh moved a soft mode's force constant by up to 0.1 eV/Å² in rutile, anatase and SrTiO₃, which is about 3% of a permittivity of 100, and 30% of one of 1,000. Equivalent axes can differ by as much. Four cases were repeated whole on finer meshes, which moved their gaps by under 1%.", "In the first 63 repeats in Quantum ESPRESSO, with other potentials, PBEsol's 1/ε differed by a median 3%. Soft crystals differed more: KTaO₃'s permittivity was about 330 here and 2,500 there, and BaO's 109 and 75.", "A doped cell is one arrangement, and not an average over them. So the arrangement, and the cell's shape, can decide the sign of a change, and of a trend with the share.", "The learned potential slightly favours polar forms. Of the first 135 cells that were searched again from another seed, two ended lower, by 1 and 4 meV per formula unit. "], "doubts": ["Some of these results are doubtful; see the notes after them."], "principal_static_permittivities": {"r²SCAN+rVV10": [22.3, 38.5, 44.9]}, "soft_mode_along_a_b_c_per_cm": {"r²SCAN+rVV10": [64, 64, 88]}, "its_share_of_the_ions'_permittivity": {"r²SCAN+rVV10": [0.53, 0.28, 0.19]}, "gap_eV": {"r²SCAN+rVV10": 3.93, "HSE06": 4.89, "dielectric-dependent hybrid": 5.91}, "dielectric-dependent_hybrid's_share_of_exact_exchange": 0.279, "space_group": {"r²SCAN+rVV10": "P1, with a polar distortion", "PBEsol": "Cm, with a polar distortion", "LDA": "Cm, with a polar distortion"}, "a_b_c_A": {"r²SCAN+rVV10": [4.461, 4.466, 4.539]}, "angles_deg": {"r²SCAN+rVV10": [89.9, 89.9, 90.7]}, "volume_per_formula_unit_A3": {"r²SCAN+rVV10": 22.61}, "polarisation_of_the_ions'_shifts_by_formal_charges_uC_per_cm2": {"r²SCAN+rVV10": 8.3}, "saddles_that_it_left": {"r²SCAN+rVV10": ["Cm, with a vibration of 43i per cm, for a gain of 0.15 meV per formula unit"]}, "what_explains_them_in_r²SCAN+rVV10": {"by_element": {"Mg": {"shortest_bond_A": 1.991, "coordination": 5.4, "largest_shift_A": 0.27}, "Sr": {"shortest_bond_A": 2.24, "coordination": 5.8, "largest_shift_A": 0.11}, "O": {"largest_shift_A": 0.37}}, "framework's_bonds": {"ideal": 96, "lost": 0, "new": 0}, "valence_edge": {"elements'_shares": {"O": 0.85, "Sr": 0.15}}, "conduction_edge": {"elements'_shares": {"Mg": 0.41, "O": 0.4, "Sr": 0.19}}}, "r²SCAN+rVV10_structure": {"cell_A": [[4.435, 4.44, 4.543], [4.431, 4.435, -4.535], [-4.491, 4.491, -4.539]], "fractional_positions": {"Mg": "0.2525 0.9941 0.7545; 0.9894 0.2592 0.2275; 0.9979 0.0072 0.9969; 0.2414 0.2480 0.9889; 0.0326 0.7171 0.7634; 0.0111 0.4937 0.5148; 0.4939 0.2413 0.7719; 0.2553 0.7440 0.5076; 0.7569 0.4975 0.7541; 0.4804 0.7580 0.2211; 0.5008 0.5020 0.9825; 0.7459 0.7438 0.9987", "Sr": "0.2504 0.4989 0.2543; 0.5002 0.9880 0.5054; 0.7545 0.9935 0.2510; 0.7571 0.2506 0.5057", "O": "0.0403 0.9804 0.5182; 0.0123 0.2519 0.7670; 0.9820 0.5027 0.9852; 0.4757 0.9976 0.9893; 0.2233 0.0130 0.2239; 0.5017 0.5433 0.5004; 0.0088 0.7440 0.2615; 0.2573 0.4961 0.7472; 0.2367 0.2473 0.5274; 0.4718 0.2779 0.1915; 0.7473 0.9997 0.7942; 0.5007 0.7354 0.7702; 0.2377 0.7712 0.9761; 0.7462 0.5193 0.2299; 0.7457 0.2723 0.9809; 0.7924 0.7111 0.5388"}}, "notes_on_the_results": {"doubts": ["In PBEsol and the LDA a vibration that carries a dipole is so soft that the static permittivity along b (the most polarisable axis in PBEsol) is uncertain by more than 20%.", "In r²SCAN+rVV10 a field of 1 MV/cm seems to switch the cell to another polarisation or form, which may even lie slightly lower, so the permittivity between the fields includes that jump, and may not be reversible.", "In r²SCAN+rVV10, PBEsol and the LDA the cell is polar, so its permittivity may be a frozen ferroelectric's, and far from that at room temperature.", "In PBEsol a vibration is so flat that the space group, and the directions of any tilts or polarisation, aren't settled."]}, "run_times": ["a search with the learned potential PET-MAD, 3 runs (16 to 32 atoms): 26 to 170 s each on 16 vCPUs (AMD EPYC).", "PBEsol relaxation in VASP, 3 runs (32 atoms): 189 to 270 s each on 32 vCPUs (AMD EPYC, Intel Xeon).", "PBEsol forces on displaced atoms in VASP, 8 runs (32 atoms): 509 to 827 s each on 32 vCPUs (AMD EPYC).", "r²SCAN+rVV10 relaxation in VASP, 3 runs (32 atoms): 701 to 1,299 s each on 32 vCPUs (AMD EPYC, Intel Xeon).", "PBEsol permittivity and Born charges by perturbation theory in VASP, 2 runs (32 atoms): 450 to 495 s each on 32 vCPUs (AMD EPYC, Intel Xeon).", "r²SCAN+rVV10 forces on displaced atoms in VASP, 19 runs (32 atoms): 305 to 726 s each on 32 vCPUs (AMD EPYC, Intel Xeon).", "r²SCAN+rVV10 relaxation under constant forces in VASP, 6 runs (32 atoms): 1,100 to 1,445 s each on 32 vCPUs (AMD EPYC, Intel Xeon).", "r²SCAN+rVV10 levels on a fine mesh in VASP (32 atoms): 176 s on 32 vCPUs (Intel Xeon).", "PBEsol relaxation under constant forces in VASP, 2 runs (32 atoms): 348 to 501 s each on 32 vCPUs (AMD EPYC, Intel Xeon).", "PBEsol levels on a fine mesh in VASP, 2 runs (32 atoms): 165 to 166 s each on 32 vCPUs (AMD EPYC).", "LDA relaxation in VASP (32 atoms): 215 s on 32 vCPUs (AMD EPYC).", "LDA forces on displaced atoms in VASP, 3 runs (32 atoms): 109 to 383 s each on 32 vCPUs (AMD EPYC, Intel Xeon).", "LDA permittivity and Born charges by perturbation theory in VASP (32 atoms): 365 s on 32 vCPUs (AMD EPYC).", "LDA relaxation under constant forces in VASP, 2 runs (32 atoms): 314 to 440 s each on 32 vCPUs (AMD EPYC, Intel Xeon).", "LDA levels on a fine mesh in VASP (32 atoms): 109 s on 32 vCPUs (Intel Xeon).", "HSE06 single point in VASP, 3 runs (16 to 32 atoms): 140 to 916 s each on 32 vCPUs (AMD EPYC, Intel Xeon).", "dielectric-dependent hybrid single point in VASP (32 atoms): 988 s on 32 vCPUs (AMD EPYC).", "PBEsol relaxation in VASP, 4 runs (16 atoms): 27 to 211 s each on 16 vCPUs (AMD EPYC, Intel Xeon).", "PBEsol forces on displaced atoms in VASP, 2 runs (16 atoms): 86 to 356 s each on 16 vCPUs (AMD EPYC).", "r²SCAN+rVV10 relaxation in VASP, 2 runs (16 atoms): 439 to 925 s each on 16 vCPUs (AMD EPYC).", "PBEsol permittivity and Born charges by perturbation theory in VASP, 2 runs (16 atoms): 111 to 752 s each on 16 vCPUs (AMD EPYC, Intel Xeon).", "r²SCAN+rVV10 forces on displaced atoms in VASP, 2 runs (16 atoms): 383 to 888 s each on 16 vCPUs (AMD EPYC).", "LDA relaxation in VASP, 2 runs (16 atoms): 36 to 299 s each on 16 vCPUs (AMD EPYC, Intel Xeon).", "LDA forces on displaced atoms in VASP, 2 runs (16 atoms): 42 to 158 s each on 16 vCPUs (AMD EPYC, Intel Xeon).", "PBEsol levels on a fine mesh in VASP, 2 runs (16 atoms): 38 to 141 s each on 16 vCPUs (Intel Xeon)."]}